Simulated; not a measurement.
{"formula": "LaMgPt2Ga", "space_group": "I-4m2", "property": "relaxed structure and formation energy", "method": {"name": "r²SCAN", "program": "our DFT code", "known_error": "On alloys and other crystals with few anions or none in our tests, it missed measured formation enthalpies by 0.05 eV per atom and volumes by 1.5% on average. Its competing phases and elements may have used any of our builds. Put on one zero, their energies agreed within 0.13 meV per atom in nine of ten, but about one magnetic run in fifty ended in another state."}, "notes": ["A learned potential took the relaxation's first steps, and DFT finished it. No distortion of lower symmetry was looked for, except any that an order of spins or orbitals brings, so the crystal may be unstable against one.", "The values with spin–orbit coupling rest on a further run, with no atom moved. All the others leave it out. In our tests on six compounds, our DFT code and VASP differed by 0.01 eV per atom on average in the coupling's effect on the formation energy.", "The hull is built from a list of measured and predicted phases of these elements, in the same method. Most of those were relaxed by a learned potential and then loosely by DFT, which in a few left the potential's cell as it was.", "In our tests the cohesive energies of 22 transition metals missed by 0.4 eV per atom on average, and a compound carries its elements' errors in proportion.", "The states at the Fermi level are averaged over about 0.1 eV.", "The formation energy is relative to double hcp La, hcp Mg, fcc Pt and α-Ga.", "Our list of phases has no other structure of this formula, so none was compared."], "values": {"formation_energy_eV_per_atom": -1.022, "energy_above_hull_meV_per_atom": 19, "cohesive_energy_eV_per_atom": 4.99, "band_gap_eV": 0.0, "states_at_fermi_level_per_eV_per_atom": 0.53, "unenhanced_sommerfeld_coefficient_mJ_per_K2_per_mol_of_atoms": 1.25, "density_g_per_cm3": 10.19, "volume_Å3_per_atom": 20.31, "magnetic_order": "none", "formation_energy_with_spin_orbit_eV_per_atom": -0.997, "band_gap_with_spin_orbit_eV": 0.0, "states_at_fermi_level_with_spin_orbit_per_eV_per_atom": 0.53, "dimensions_of_bonding": 3, "is_polar": false, "nearest_neighbours_Å": {"Mg–Pt": 2.63, "Pt–Ga": 2.63, "La–Pt": 3.21}, "neighbours": {"La": "8 Pt at 3.21 Å, 4 Mg at 3.64 Å and 4 Ga at 3.64 Å", "Mg": "4 Pt at 2.63 Å, 4 Ga at 2.91 Å and 4 La at 3.64 Å", "Pt": "2 Mg at 2.63 Å, 2 Ga at 2.63 Å, 1 Pt at 2.74 Å and 4 La at 3.21 Å", "Ga": "4 Pt at 2.63 Å, 4 Mg at 2.91 Å and 4 La at 3.64 Å"}, "lowest_mixture_of_other_formulas": [{"formula": "La3Pt4Ga4", "space_group": "Immm", "share_of_atoms": 0.55, "formation_energy_eV_per_atom": -1.119, "structure_is_by_analogy": true}, {"formula": "LaMg2Pt2", "space_group": "I4/mmm", "share_of_atoms": 0.25, "formation_energy_eV_per_atom": -0.973, "structure_is_from": "OQMD"}, {"formula": "MgPt", "space_group": "P4/mmm", "share_of_atoms": 0.2, "formation_energy_eV_per_atom": -0.912, "structure_is_by_analogy": true}], "energy_above_that_mixture_meV_per_atom": 19}, "structure": {"cell": {"a": 4.114, "c": 12}, "sites": [["La", "2a", 0, 0, 0], ["Mg", "2c", 0, 0.5, 0.25], ["Pt", "4e", 0, 0, 0.386], ["Ga", "2d", 0, 0.5, 0.75]], "relaxed_in": "r²SCAN", "before_relaxation": {"source": "a calculated one from the Alexandria database", "space_group": "I-4m2", "cell": {"a": 4.118, "c": 12.191}, "sites": [["La", "2a", 0, 0, 0], ["Mg", "2c", 0, 0.5, 0.25], ["Pt", "4e", 0, 0, 0.3874], ["Ga", "2d", 0, 0.5, 0.75]]}}, "notes_on_the_results": {"notes": ["The relaxed crystal is itself among the listed phases, one from Alexandria.", "No lower state came from starting with parallel or opposed spins."]}, "run_times": {"relaxation_and_ground_state": ["The learned potential PET-MAD, first guess at the structure, which DFT may not use (5 atoms): 16 s on 4 vCPUs (AMD EPYC).", "Our DFT code, r²SCAN single point, 8 runs: from 7 s (5 atoms, 288 k-points, light settings) to 27 s (10 atoms, 144 k-points, spin-polarised, light settings) on 4 vCPUs (AMD EPYC), summing to 1.9 min.", "Our DFT code, r²SCAN single point (10 atoms, 144 k-points, spin-polarised, light settings): 12 s on 16 vCPUs (AMD EPYC).", "Our DFT code, r²SCAN relaxation, 2 runs (5 atoms): 20 s (400 k-points, 5 steps) and 21 s (864 k-points, 4 steps) on 4 vCPUs (AMD EPYC).", "Our DFT code, r²SCAN single point with band energies (5 atoms, 512 k-points, bands at 187 k-points): 25 s on 4 vCPUs (AMD EPYC).", "Our DFT code, r²SCAN single point with density of states (5 atoms, 243 k-points, 1,944-point k-mesh for the density of states): 18 s on 4 vCPUs (AMD EPYC).", "Our DFT code, r²SCAN+SOC single point with density of states (5 atoms, 243 k-points, 1,944-point k-mesh for the density of states): 14 s on 16 vCPUs (AMD EPYC).", "Together these used 21 vCPU-minutes."]}}